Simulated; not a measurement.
{"formula": "C12H38B4N2O6", "space_group": "P-1", "property": "Bader charges", "method": {"name": "r²SCAN+rVV10, with Bader's analysis of the density", "program": "our DFT code", "known_error": "In our tests on over 100 crystals, our DFT code's and VASP's mean charges of an element differed by 0.01 e in the median, and by about 0.3 e at most, in perchlorates, where our DFT code's match a calculation with all the electrons."}, "notes": ["Sites are numbered by element in the order of the structure's list, and are given only where an element's atoms differ by 0.05 e or more.", "A Bader charge is not an oxidation state: in a salt it's usually smaller, and in an alloy it also counts how the atoms share the space.", "Our own script averages the atoms' charges, and gives any maximum of the density on a bond between two like atoms of a non-metal or metalloid to those atoms.", "The remaining notes are on the crystal's structure and ground state.", "In a crystal of molecules, the gap in r²SCAN+rVV10 was typically 35 to 45% narrower than by G₀W₀ in our tests."], "values": {"mean_charges_e": {"C": 0.51, "H": -0.1, "B": 1.96, "O": -1.13, "N": -1.71}, "charges_of_unlike_sites_e": {"H1": 0.03, "H2": 0.48, "H3": -0.64, "H4": 0.03, "H5": 0.04, "H6": 0.04, "H7": 0.04, "H8": 0.48, "H9": 0.03, "H10": 0.03, "H11": -0.64, "H12": -0.64, "H13": 0.03, "H14": 0.0, "H15": -0.63, "H16": 0.04, "H17": 0.04, "H18": 0.01, "H19": -0.64}, "mean_basin_volumes_Å3": {"C": 7.3, "H": 7.3, "B": 3.1, "O": 13.0, "N": 14.5}}, "structure": {"cell": {"a": 8.356, "b": 8.286, "c": 8.762, "alpha": 116.97, "beta": 97.39, "gamma": 108.24}, "sites": [["C", "2i", 0.0496, 0.2802, 0.0523], ["C", "2i", 0.1348, 0.7314, 0.991], ["C", "2i", 0.2634, 0.2858, 0.2593], ["C", "2i", 0.29, 0.2494, 0.4115], ["C", "2i", 0.3065, 0.3824, 0.718], ["C", "2i", 0.3108, 0.562, 0.8791], ["H", "2i", 0.0625, 0.1625, 0.9346], ["H", "2i", 0.0692, 0.7178, 0.6422], ["H", "2i", 0.1163, 0.8641, 0.4429], ["H", "2i", 0.1461, 0.4257, 0.0854], ["H", "2i", 0.1714, 0.7458, 0.123], ["H", "2i", 0.1848, 0.1073, 0.3759], ["H", "2i", 0.1961, 0.2463, 0.6869], ["H", "2i", 0.2115, 0.6131, 0.5896], ["H", "2i", 0.2305, 0.8631, 0.9988], ["H", "2i", 0.2945, 0.1831, 0.1469], ["H", "2i", 0.2917, 0.7328, 0.3812], ["H", "2i", 0.2999, 0.0643, 0.8391], ["H", "2i", 0.3536, 0.439, 0.3044], ["H", "2i", 0.3563, 0.5614, 1.0025], ["H", "2i", 0.3626, 0.988, 0.612], ["H", "2i", 0.4061, 0.6994, 0.8952], ["H", "2i", 0.4184, 0.241, 0.4376], ["H", "2i", 0.4308, 0.3664, 0.7465], ["H", "2i", 0.4794, 0.9387, 0.7888], ["B", "2i", 0.2226, 0.8117, 0.4868], ["B", "2i", 0.3402, 0.9397, 0.7368], ["O", "2i", 0.0845, 0.2559, 0.2021], ["O", "2i", 0.1381, 0.5559, 0.8535], ["O", "2i", 0.2868, 0.4089, 0.5685], ["N", "2i", 0.1843, 0.7318, 0.6115]], "relaxed_in": "r²SCAN+rVV10", "starting_structure": "a measured one from the Crystallography Open Database"}, "ground_state": {"method": "r²SCAN+rVV10", "program": "our DFT code", "energy_above_hull_meV_per_atom": 326, "magnetic_order": "none"}, "notes_on_the_results": {"notes": ["The remaining notes are on the crystal's structure and ground state.", "Its volume ends 7% smaller than in the measured structure from which it began. The calculation leaves out thermal and zero-point expansion."]}, "run_times": {"this_property": ["Our DFT code, r²SCAN+rVV10 single point with Bader charges (62 atoms, 96 k-points): 36 s on 16 vCPUs (AMD EPYC)."]}}